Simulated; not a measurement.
{"formula": "CaAg2P4O12", "space_group": "P4/nbm", "property": "relaxed structure and formation energy", "method": {"name": "r²SCAN", "program": "dft", "known_error": "On oxides and halides in our tests, it missed measured formation enthalpies by 0.07 eV per atom and volumes by 1% on average. Its competing phases and elements may have used any of our builds. Put on one zero, their energies agreed within 0.13 meV per atom in nine of ten, but about one magnetic run in fifty ended in another state."}, "notes": ["A learned potential took the relaxation's first steps, and DFT finished it. No distortion of lower symmetry was looked for, except any that an order of spins or orbitals brings, so the crystal may be unstable against one.", "The hull is built from a list of measured and predicted phases of these elements, in the same method. Most of those were relaxed by a learned potential and then loosely by DFT, which in a few left the potential's cell as it was.", "In our tests the cohesive energies of 22 transition metals missed by 0.4 eV per atom on average, and a compound carries its elements' errors in proportion.", "A label such as O1 counts that element's sites, in the structure's order.", "The formation energy is relative to fcc Ag, fcc Ca, black P (measured enthalpies usually start from red P or else from white P, which lies higher) and O₂ molecules.", "Our list of phases has no other structure of this formula, so none was compared.", "r²SCAN puts Cu's and Ag's filled d levels too high, so such a compound's gap is typically 0.8 to 1.5 eV too narrow, and can close."], "values": {"formation_energy_eV_per_atom": -2.186, "energy_above_hull_meV_per_atom": 7, "cohesive_energy_eV_per_atom": 5.1, "band_gap_eV": 3.2, "gap_is_direct": false, "least_direct_gap_eV": 3.23, "density_g_per_cm3": 3.93, "volume_Å3_per_atom": 12.71, "magnetic_order": "none", "dimensions_of_bonding": 3, "is_polar": false, "nearest_neighbours_Å": {"P–O": 1.49, "Ag–O": 2.39, "Ca–O": 2.48}, "neighbours": {"Ag": "6 O (4 at 2.39 and 2 at 2.71 Å) [AgO₆ octahedron, uneven bonds, angles 84 to 96°]", "Ca": "8 O at 2.48 Å", "P": "4 O (2 at 1.49 and 2 at 1.61 Å)", "O1": "2 P at 1.61 Å (137° apart) and 1 Ag at 2.71 Å", "O2": "1 P at 1.49 Å, 1 Ag at 2.39 Å and 1 Ca at 2.48 Å"}, "shortest_distances_of_other_pairs_Å": {"Ag–Ca": 3.45}, "lowest_mixture_of_other_formulas": [{"formula": "CaAgP3O9", "space_group": "P-1", "share_of_atoms": 0.737, "formation_energy_eV_per_atom": -2.366, "structure_is_by_analogy": true}, {"formula": "AgPO3", "space_group": "P2_1/c", "share_of_atoms": 0.263, "formation_energy_eV_per_atom": -1.708, "structure_is_from": "the Materials Project"}], "energy_above_that_mixture_meV_per_atom": 7}, "structure": {"origin_choice": 2, "cell": {"a": 9.749, "c": 5.082}, "sites": [["Ag", "4e", 0, 0, 0], ["Ca", "2a", 0.25, 0.25, 0], ["P", "8l", 0.532, 0.25, 0.5], ["O", "8m", 0.1362, 0.8638, 0.3855], ["O", "16n", 0.0443, 0.1956, 0.2691]], "relaxed_in": "r²SCAN", "before_relaxation": {"source": "a guess, made by putting other elements into another crystal's structure, and relaxing or resizing it with learned potentials", "space_group": "P4/nbm", "origin_choice": 2, "cell": {"a": 9.761, "c": 5.063}, "sites": [["Ag", "4e", 0, 0, 0], ["Ca", "2a", 0.25, 0.25, 0], ["P", "8l", 0.5323, 0.25, 0.5], ["O", "8m", 0.1365, 0.8635, 0.3843], ["O", "16n", 0.0443, 0.1948, 0.2694]]}}, "notes_on_the_results": {"notes": ["Through its 6 O, Ag shares edges with 2 Ca, and corners with 8 P. Through its 8 O, Ca shares edges with 4 Ag, and corners with 8 P. Through its 4 O, P shares corners with 4 Ag, 2 Ca and 2 P (P–O–P 137°).", "The relaxed crystal is itself among the listed phases, one built by analogy with a form of Na₂CaP₄O₁₂.", "No moments survive from a start with parallel spins.", "The band gap is indirect, from Z to Γ. The least direct gap lies at Γ."]}, "run_times": {"relaxation_and_ground_state": ["The learned potential PET-MAD, first guess at the structure, which DFT may not use (38 atoms): 11 s on 4 vCPUs (Intel Xeon).", "r²SCAN single point (38 atoms, 24 k-points, spin-polarised): 29 s on 4 vCPUs (AMD EPYC).", "r²SCAN single point (38 atoms, 80 k-points): 11 s on 16 vCPUs (AMD EPYC).", "r²SCAN relaxation (38 atoms, 24 k-points, 6 steps): 13 s on 16 vCPUs (AMD EPYC).", "r²SCAN single point with band energies, 2 runs (38 atoms, 24 k-points): 12 s (bands at 12 k-points) and 18 s (bands at 40 k-points) on 16 vCPUs (AMD EPYC).", "Together these used 17 vCPU-minutes."]}}